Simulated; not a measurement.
{"formula": "C8H10KNO6S", "space_group": "P-1", "property": "electric field gradients and quadrupole couplings", "method": {"name": "r²SCAN+rVV10", "program": "dft", "known_error": "In our tests on 74 crystals, 83 quadrupole couplings of various elements lay typically 10% from the measured ones, and within 25% four times in five, though small ones can be far off."}, "notes": ["The gradients are for atoms at rest. Vzz is the tensor's principal value of largest size. A coupling is the size of eQVzz/h, for the isotope's tabulated quadrupole moment Q (Stone, IAEA, INDC(NDS)-0833, 2021). A site's number counts its element's sites in the structure's order.", "Our tests had no ²H, and no ¹⁴N in a molecule. Where water or a CH₃, NH₃ or NH₄ group turns, a measured coupling is an average, and can be far smaller.", "The remaining notes are on the crystal's structure and ground state.", "The gap in r²SCAN+rVV10 is typically 20 to 30% too narrow, by our tests."], "caution": "Some of these results are doubtful; see the notes after them.", "values": {"sites": {"K": {"Vzz_1e21_V_per_m2": -0.65, "asymmetry": 0.47, "isotope": "39K", "quadrupole_coupling_size_MHz": 0.947, "highest_NQR_line_MHz": 0.49}, "C1": {"Vzz_1e21_V_per_m2": 2.56, "asymmetry": 0.21}, "C2": {"Vzz_1e21_V_per_m2": 2.43, "asymmetry": 0.18}, "C3": {"Vzz_1e21_V_per_m2": -3.48, "asymmetry": 0.89}, "C4": {"Vzz_1e21_V_per_m2": -2.9, "asymmetry": 0.18}, "C5": {"Vzz_1e21_V_per_m2": 0.99, "asymmetry": 0.31}, "C6": {"Vzz_1e21_V_per_m2": 3.59, "asymmetry": 0.59}, "C7": {"Vzz_1e21_V_per_m2": 2.66, "asymmetry": 0.16}, "C8": {"Vzz_1e21_V_per_m2": 2.56, "asymmetry": 0.35}, "O1": {"Vzz_1e21_V_per_m2": 12.6, "asymmetry": 0.24, "isotope": "17O", "quadrupole_coupling_size_MHz": 7.8, "highest_NQR_line_MHz": 2.31}, "O2": {"Vzz_1e21_V_per_m2": -13.2, "asymmetry": 0.92, "isotope": "17O", "quadrupole_coupling_size_MHz": 8.19, "highest_NQR_line_MHz": 2.19}, "O3": {"Vzz_1e21_V_per_m2": 12.7, "asymmetry": 0.21, "isotope": "17O", "quadrupole_coupling_size_MHz": 7.86, "highest_NQR_line_MHz": 2.34}, "O4": {"Vzz_1e21_V_per_m2": -17.5, "asymmetry": 0.92, "isotope": "17O", "quadrupole_coupling_size_MHz": 10.8, "highest_NQR_line_MHz": 2.91}, "O5": {"Vzz_1e21_V_per_m2": -13.9, "asymmetry": 0.39, "isotope": "17O", "quadrupole_coupling_size_MHz": 8.58, "highest_NQR_line_MHz": 2.5}, "O6": {"Vzz_1e21_V_per_m2": 12.6, "asymmetry": 0.25, "isotope": "17O", "quadrupole_coupling_size_MHz": 7.81, "highest_NQR_line_MHz": 2.31}, "N": {"Vzz_1e21_V_per_m2": -6.17, "asymmetry": 0.52, "Vzz_axis": "at 90° to the line to its nearest atom, an H", "isotope": "14N", "quadrupole_coupling_size_MHz": 3.05, "highest_NQR_line_MHz": 2.68}, "H1": {"Vzz_1e21_V_per_m2": 2.8, "asymmetry": 0.09, "isotope": "2H", "quadrupole_coupling_size_MHz": 0.194, "highest_NQR_line_MHz": 0.149}, "H2": {"Vzz_1e21_V_per_m2": 2.91, "asymmetry": 0.07, "isotope": "2H", "quadrupole_coupling_size_MHz": 0.201, "highest_NQR_line_MHz": 0.154}, "H3": {"Vzz_1e21_V_per_m2": 4.22, "asymmetry": 0.09, "isotope": "2H", "quadrupole_coupling_size_MHz": 0.292, "highest_NQR_line_MHz": 0.225}, "H4": {"Vzz_1e21_V_per_m2": 2.78, "asymmetry": 0.24, "isotope": "2H", "quadrupole_coupling_size_MHz": 0.192, "highest_NQR_line_MHz": 0.155}, "H5": {"Vzz_1e21_V_per_m2": 2.85, "asymmetry": 0.12, "isotope": "2H", "quadrupole_coupling_size_MHz": 0.197, "highest_NQR_line_MHz": 0.154}, "H6": {"Vzz_1e21_V_per_m2": 2.78, "asymmetry": 0.05, "isotope": "2H", "quadrupole_coupling_size_MHz": 0.192, "highest_NQR_line_MHz": 0.147}, "H7": {"Vzz_1e21_V_per_m2": 2.74, "asymmetry": 0.03, "isotope": "2H", "quadrupole_coupling_size_MHz": 0.19, "highest_NQR_line_MHz": 0.144}, "H8": {"Vzz_1e21_V_per_m2": 2.89, "asymmetry": 0.05, "isotope": "2H", "quadrupole_coupling_size_MHz": 0.2, "highest_NQR_line_MHz": 0.152}, "H9": {"Vzz_1e21_V_per_m2": 2.84, "asymmetry": 0.06, "isotope": "2H", "quadrupole_coupling_size_MHz": 0.196, "highest_NQR_line_MHz": 0.15}, "H10": {"Vzz_1e21_V_per_m2": 2.79, "asymmetry": 0.03, "isotope": "2H", "quadrupole_coupling_size_MHz": 0.193, "highest_NQR_line_MHz": 0.146}, "S": {"Vzz_1e21_V_per_m2": 6.95, "asymmetry": 0.12, "isotope": "33S", "quadrupole_coupling_size_MHz": 11.7, "highest_NQR_line_MHz": 5.85}}}, "structure": {"cell": {"a": 6.724, "b": 6.882, "c": 12.021, "alpha": 88.08, "beta": 81.43, "gamma": 78.88}, "sites": [["K", "2i", 0.2042, 0.2073, 0.0529], ["C", "2i", 0.1007, 0.6392, 0.3375], ["C", "2i", 0.1075, 0.7026, 0.4448], ["C", "2i", 0.2792, 0.6059, 0.2605], ["C", "2i", 0.2925, 0.7319, 0.4755], ["C", "2i", 0.3809, 0.8878, 0.7589], ["C", "2i", 0.4399, 0.8317, 0.6372], ["C", "2i", 0.4639, 0.633, 0.2895], ["C", "2i", 0.4715, 0.6954, 0.3972], ["O", "2i", 0.0429, 0.8433, 0.1031], ["O", "2i", 0.1133, 0.1249, 0.2794], ["O", "2i", 0.2095, 0.591, 0.9636], ["O", "2i", 0.2729, 0.5383, 0.1532], ["O", "2i", 0.3809, 0.1853, 0.4101], ["O", "2i", 0.4065, 0.8064, 0.0408], ["N", "2i", 0.285, 0.7967, 0.5854], ["H", "2i", 0.0316, 0.2705, 0.4949], ["H", "2i", 0.0411, 0.3851, 0.6873], ["H", "2i", 0.1276, -0.0166, 0.2709], ["H", "2i", 0.1429, 0.8184, 0.6333], ["H", "2i", 0.216, 0.1419, 0.3281], ["H", "2i", 0.2172, 0.9402, 0.7823], ["H", "2i", 0.4263, 0.7573, 0.8102], ["H", "2i", 0.3862, 0.2828, 0.5787], ["H", "2i", 0.3996, 0.3957, 0.7728], ["H", "2i", 0.4637, 1.0012, 0.7779], ["S", "2i", 0.2306, 0.7097, 0.0567]], "relaxed_in": "r²SCAN+rVV10", "starting_structure": "a measured one from the Crystallography Open Database"}, "ground_state": {"method": "r²SCAN+rVV10", "program": "dft", "energy_above_hull_meV_per_atom": 157, "magnetic_order": "none"}, "notes_on_the_results": {"notes": ["By Löwdin's projections, N's p orbital along the axis of Vzz holds 1.56 electrons, and the two across it 1.25 each on average. These counts move charge from anions to cations, so they compare only between sites with like neighbours, and to about 0.03 electron. In our tests such counts followed large changes of a gradient, but not always those of about 10%.", "Where the asymmetry is near 1, Vzz's sign and axis say little."]}, "run_times": {"this_property": ["r²SCAN+rVV10 single point with electric field gradients (54 atoms, 90 k-points): 24 s on 16 vCPUs (AMD EPYC).", "r²SCAN+rVV10 single point (54 atoms, 90 k-points): 42 s on 16 vCPUs (AMD EPYC).", "Together these used 18 vCPU-minutes."]}}